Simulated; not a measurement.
{"formula": "AgSb2F12", "space_group": "P-1", "property": "core-level shift in X-ray photoemission", "of": {"line": "Sb 3d", "reference": "antimony, in space group 166"}, "method": {"name": "r²SCAN without spin–orbit coupling, with a core electron taken out of one atom in a supercell of 60 atoms, and the valence electrons relaxed (ΔSCF). Our own script subtracts the reference crystal's result", "program": "VASP 6.6.1, with our DFT code and pydefect 0.10.1 for a charged supercell's images", "known_error": "Our only tests on magnets were ten lines of Fe, Co, Ni, NiO, Co₃Sn₂S₂, CuBi₂O₄ and VN (to which r²SCAN gives moments), of which divalent Cu's lay 1.5 eV below the measured one, and the others from 0.7 below to 0.4 above, while in ionic oxides without moments most lines were about 1 eV too high."}, "notes": ["The hole leaves the supercell charged. The screening part includes a correction of +0.86 eV for its periodic images, with the electrons' permittivity of 2.3 to 2.8 that our DFT code gives in PBEsol+U.", "Counted from the valence band's top, as the known error's measurements of such crystals are too, a shift tells as much of that top as of the atom's charge. Counted from the Fermi level, as most spectra are, the line would lie higher by up to that top's real distance from the conduction band. The top is r²SCAN's, whose error differs between kinds of state, so a small shift between two crystals with unlike tops may be the functional's.", "A positive shift is a higher binding energy than the reference's. The initial-state part is from the level's depth in the ground state, and the screening part is positive where the hole is screened less well than in the reference. Satellites, vibrations and surfaces are left out.", "The level's depth is from the crystal's own cell, and the screening part from two runs of the supercell with the same settings, with the hole and without. There the hole's atom is a species of its own, and the others may have softer PAW files.", "The reference was calculated at its measured structure.", "The remaining notes are on the crystal's structure and ground state.", "Without a U, the gap in r²SCAN+rVV10 of a compound with moments on an open d shell can be several times too narrow.", "r²SCAN+rVV10 can choose the wrong magnetic order, or give one to a crystal that really has none."], "caution": "The crystal's structure or ground state is in some doubt; see the notes after the results.", "structure": {"cell": {"a": 5.01, "b": 5.343, "c": 8.515, "alpha": 76.81, "beta": 89.74, "gamma": 68.05}, "sites": [["Ag", "1a", 0, 0, 0], ["Sb", "2i", 0.2392, 0.5262, 0.7273], ["F", "2i", 0.1507, 0.2515, 0.2742], ["F", "2i", 0.1736, 0.2762, 0.6274], ["F", "2i", 0.1991, 0.2896, 0.9352], ["F", "2i", 0.3068, 0.7428, 0.8704], ["F", "2i", 0.3091, 0.7527, 0.546], ["F", "2i", 0.3623, 0.6954, 0.2214]], "relaxed_in": "r²SCAN+rVV10", "starting_structure": "a measured one from the Crystallography Open Database"}, "values": {"binding_energy_from_the_valence_band_top_eV": 528.68, "binding_energy_shift_eV": 0.48, "initial_state_part_eV": -2.17, "screening_part_eV": 2.65, "counted_from": "the valence band's top", "reference_counted_from": "the Fermi level"}, "ground_state": {"method": "r²SCAN+rVV10", "program": "our DFT code", "energy_above_hull_meV_per_atom": 0, "magnetic_order": "antiferromagnetic", "kind_of_order_is_decided_in_this_method": false}, "notes_on_the_results": {"notes": ["The spins were started in the crystal's antiferromagnetic order. The reference, antimony, is calculated with no moments allowed, so any shift includes what the moments themselves do.", "The remaining notes are on the crystal's structure and ground state.", "Its volume ends 7% smaller than in the measured structure from which it began. The calculation leaves out thermal and zero-point expansion.", "The magnetic order is undecided, since the lowest states are too close to rank with confidence.", "The gap depends on the order: in r²SCAN+rVV10 and on the same k-points, another state, with a net moment of 1.0 μB per formula unit, has a gap that is 0.10 eV narrower."]}, "run_times": {"this_property": ["Our DFT code, PBEsol+U DFPT permittivity and Born charges with their ground state (30 atoms, 80 k-points, further k-points of its own for the field's response, spin-polarised): 2.1 min on 16 vCPUs (AMD EPYC).", "pydefect, image-charge correction: 2 s on 4 vCPUs (AMD EPYC).", "Its runs, timed or not, include those on its reference."]}}